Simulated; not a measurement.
{"property": "binding energies and charge levels of a defect pair", "host": "Hf₀.₅Zr₀.₅O₂ in hafnia's polar orthorhombic form, with Hf and Zr in alternate (001) planes", "formula": "HfZrO4", "space_group": "Pc", "defect": "La on a site of Hf next to La on a site of Zr", "symbol": "La_Hf–La_Zr", "method": "The defects' values and the gaps are calculated by DFT, and not measured. The main ones are the hybrid HSE06's, with PBE0's and r²SCAN's beside them where those were obtained. The program is the DFT code, a plane-wave PAW code, at 420 eV, with one mean-value k-point in each supercell. In every functional the cell is held at r²SCAN's lattice, and the host's sites and the distances between them are r²SCAN's. At each charge r²SCAN relaxed many starts in the small cell (sites, bonds made or broken, spins and random moves), and the best of those in the main cell. HSE06 then relaxed the best few at the charges that might be stable, with further starts where a carrier might settle on one atom. PBE0, whose gap is wider, relaxed HSE06's lowest states again. Charged cells have Kumagai and Oba's correction (Phys. Rev. B 89, 195205), by our own code, with the static permittivity. Band edges are the perfect crystal's in the same functional, a hybrid's from a coarse mesh plus r²SCAN's change to a fine one, and they aren't shifted to the measured gap. As a check of the size, r²SCAN's lowest structures were relaxed again in the large cell. There is no spin–orbit coupling, dispersion term or vibrational energy. Each run's spin is collinear and fixed. Open shells with no net spin were tried only on dangling bonds in a covalent crystal, or where some moments had turned over by themselves. Holes on separate anions were mostly tried only with parallel spins, so their net spin is undecided.", "known_error": "Against 60 measured levels of pairs, most of them in Si and none a deep one in an oxide, this method's HSE06 missed by 0.09 eV on average and by at most 0.42, so close levels or spins may be in the wrong order, and 14 of the 60 came out metastable or at or beyond a band's edge. Against 18 measured binding energies HSE06 missed by 0.21 eV on average and by at most 0.74, nearly always binding too strongly. Other functionals' values weren't checked against measurements. Levels in wide-gap oxides and nitrides are probably less sure, since they move with the share of exact exchange. The large cell moved about 95% of r²SCAN's levels and bindings by 0.09 eV or less, though it tends to move a layered host's further. Searching 61 defects again, with three times the random moves, found a lower state in HSE06 for 5 of them, by 0.2 to 0.5 eV, and at 7 of 183 stable charges.", "definitions": "The two parts are nearest neighbours of their kinds of site, and an interstitial lies beside its partner or on an atom beside it. A binding energy is the separate parts' energy less the pair's, so it's positive where they attract. At a fixed charge the parts share it in the cheapest way that their counted states allow, which may leave a hole (h⁺) or an electron (e⁻) to the crystal. At a given Fermi level each has its own stable charge, and electrons come and go at that level. A neutral defect is the lowest of its neutral state and its charged ones with their carriers given to the crystal, at the band's edge or self-trapped. Each charge has the lowest sites, shape and spin that were found for it, so a level may join states on unlike sites. Levels are thermodynamic. Stable charges, structures and unlabelled values are HSE06's. A level at or just beyond an edge is of a localised state, and may lie inside the real gap, above all where HSE06's is too narrow. Another functional's values are for the same charges, from its own valence band, and may lie outside its own gap. They're left out where no such state was obtained in it, or its lowest isn't counted. A state isn't counted if a carrier has over 30% of its weight spread on the far half of the atoms, so shallow, hydrogen-like levels are missing, and such a donor or acceptor shows as charged across the gap. Nor is one in which the host breaks down at an extreme charge, by joining its anions with more holes than the parts bring or by further atoms leaving their sites, though most that have a milder charge's shape do count, as do most pairs with v_O at +2. Such states weren't searched in full. A state's energy is its cell's less the perfect cell's, with its electrons exchanged at the valence band's top and no reservoir for its atoms. Its nearest atoms are in Å from its middle. An atom's moment is the spin in its share of the cell, which can be a neighbour's dangling bond's. A small v is a vacancy.", "notes_with_values_in_HSE06_unless_they_name_another_method": ["At charges of +5 and above the search is much less sure in this polar host. In HSE06, like defects in polar HfO₂ and Hf₀.₅Zr₀.₅O₂ differed there by up to 2 eV.", "Some of these results are doubtful; see the notes after them."], "band_gap_eV": {"HSE06": 5.58, "PBE0": 6.35, "r2SCAN": 4.47}, "binding_energies": {"at_fixed_charge": [{"reaction": "La_Hf(+1) + La_Zr(+1) → La_Hf–La_Zr(+2)", "doubt": "Undecided, since in HSE06 it would move by -1.1 eV with the rearranged states that aren't counted.", "binding_eV": {"HSE06": 0.83, "PBE0": 0.83, "r2SCAN": 0.36, "r2SCAN_in_the_large_cell": 0.35}}, {"reaction": "La_Hf(+1) + La_Zr(0) → La_Hf–La_Zr(+1)", "doubt": "Undecided, since in HSE06 it would move by -0.5 eV with the rearranged states that aren't counted.", "binding_eV": {"HSE06": 0.84, "PBE0": 0.84, "r2SCAN": 0.34, "r2SCAN_in_the_large_cell": 0.36}}, {"reaction": "La_Hf(0) + La_Zr(0) → La_Hf–La_Zr(0)", "doubt": "Undecided, since in HSE06 it would move by -0.4 eV with the rearranged states that aren't counted.", "binding_eV": {"HSE06": 0.8, "PBE0": 0.79, "r2SCAN": 0.33, "r2SCAN_in_the_large_cell": 0.37}}, {"reaction": "La_Hf(-1) + La_Zr(-1) → La_Hf–La_Zr(-2)", "binding_eV": {"HSE06": -0.06, "PBE0": -0.06, "r2SCAN": -0.06, "r2SCAN_in_the_large_cell": -0.04}}], "by_fermi_level_in_HSE06": [{"fermi_level": "the host's own trapped hole's", "reaction": "La_Hf(+2) + La_Zr(+2) + 2 e⁻ → La_Hf–La_Zr(+2)", "doubt": "Undecided, since in HSE06 it would move by -1.2 eV with the rearranged states that aren't counted.", "binding_eV": {"HSE06": 0.65}}, {"fermi_level": "mid-gap", "reaction": "La_Hf(-1) + La_Zr(-1) → La_Hf–La_Zr(-2)", "binding_eV": {"HSE06": -0.06}}, {"fermi_level": "the conduction band's bottom", "reaction": "La_Hf(-1) + La_Zr(-1) → La_Hf–La_Zr(-2)", "binding_eV": {"HSE06": -0.06}}], "between_neutral_defects_in_HSE06": {"binding_eV": {"HSE06": 0.8}, "with_their_carriers_in_the_crystal": []}}, "stable_charges_in_HSE06": [2, 1, 0, -2], "charge_transition_levels": [{"transition": "(+2/+1)", "above_valence_band_eV": {"HSE06": 0.52, "PBE0": 0.9, "r2SCAN": -0.04, "r2SCAN_in_the_large_cell": -0.05}, "below_conduction_band_in_HSE06_eV": 5.06}, {"transition": "(+1/0)", "above_valence_band_eV": {"HSE06": 0.64, "PBE0": 1.02, "r2SCAN": 0.02, "r2SCAN_in_the_large_cell": -0.01}, "below_conduction_band_in_HSE06_eV": 4.94}, {"transition": "(0/-2)", "above_valence_band_eV": {"HSE06": 1.16, "PBE0": 1.54, "r2SCAN": 0.35, "r2SCAN_in_the_large_cell": 0.36}, "below_conduction_band_in_HSE06_eV": 4.42}], "levels_of_metastable_charges_between": [{"transition": "(0/-1)", "above_valence_band_eV": {"HSE06": 1.45, "r2SCAN": 0.41}, "below_conduction_band_in_HSE06_eV": 4.13}, {"transition": "(-1/-2)", "above_valence_band_eV": {"HSE06": 0.86, "r2SCAN": 0.28}, "below_conduction_band_in_HSE06_eV": 4.72}], "parts_alone": {"La_Hf": {"stable_charges_in_HSE06": [2, 1, 0, -1], "charge_transition_levels": [{"transition": "(+2/+1)", "above_valence_band_eV": {"HSE06": 0.4, "PBE0": 0.77, "r2SCAN": -0.23, "r2SCAN_in_the_large_cell": -0.2}, "below_conduction_band_in_HSE06_eV": 5.19}, {"transition": "(+1/0)", "above_valence_band_eV": {"HSE06": 0.6, "PBE0": 0.98, "r2SCAN": 0.01, "r2SCAN_in_the_large_cell": 0.01}, "below_conduction_band_in_HSE06_eV": 4.99}, {"transition": "(0/-1)", "above_valence_band_eV": {"HSE06": 0.73, "PBE0": 1.11, "r2SCAN": 0.15, "r2SCAN_in_the_large_cell": 0.17}, "below_conduction_band_in_HSE06_eV": 4.85}]}, "La_Zr": {"stable_charges_in_HSE06": [2, 1, 0, -1], "charge_transition_levels": [{"transition": "(+2/+1)", "above_valence_band_eV": {"HSE06": 0.46, "PBE0": 0.84, "r2SCAN": -0.13, "r2SCAN_in_the_large_cell": -0.13}, "below_conduction_band_in_HSE06_eV": 5.12}, {"transition": "(+1/0)", "above_valence_band_eV": {"HSE06": 0.53, "PBE0": 0.91, "r2SCAN": -0.06, "r2SCAN_in_the_large_cell": -0.04}, "below_conduction_band_in_HSE06_eV": 5.06}, {"transition": "(0/-1)", "above_valence_band_eV": {"HSE06": 0.74, "PBE0": 1.12, "r2SCAN": 0.14, "r2SCAN_in_the_large_cell": 0.14}, "below_conduction_band_in_HSE06_eV": 4.85}]}}, "states": [{"method": "HSE06", "charge": 2, "stable_for_fermi_levels_eV": [0.0, 0.52], "net_spin_μB": 2, "structure": "One La lies on a 7-fold site of Hf, with 8 O at 2.26 to 3.12 Å. One La lies on a 7-fold site of Zr, with 8 O at 2.33 to 2.89 Å. Those two atoms are 3.59 Å apart. Of the host's other atoms, these have drawn together: O–O from 2.72 to 1.46 Å. Its largest moments, in μB, are 0.55 on O, 0.53 on O, 0.39 on O and 0.38 on O.", "energy_eV": {"HSE06": 7404.475}, "of_which_Kumagai_Oba_correction_eV": 0.275, "nearest_atoms": ["La 0.04 1.28 1.25", "La -0.04 -1.28 -1.25", "O -1.34 0.09 2.58", "O -0.73 3.30 0.47", "O 0.81 2.31 3.18", "O 0.74 -3.30 -2.11", "O 1.53 0.02 -0.03", "O -0.79 -2.21 0.79", "O -2.01 -2.29 -2.17", "O -1.59 0.10 -0.05", "O 1.43 -0.21 2.56", "O 1.51 -0.11 -2.71", "O -1.31 0.25 -2.66", "O 1.82 -2.75 0.40", "O 2.84 2.36 0.37", "O -1.39 5.22 -0.03", "O 1.42 -5.21 -2.58"], "next_state_found": {"method": "HSE06", "higher_by_eV": {"HSE06": 0.17}, "net_spin_μB": 2, "structure": "One La lies on a 7-fold site of Hf, with 8 O at 2.19 to 3.13 Å. One La lies on a 7-fold site of Zr, with 8 O at 2.32 to 2.88 Å. Those two atoms are 3.59 Å apart. Of the host's other atoms, these have drawn together: O–O from 2.72 to 1.46 Å. Its largest moments, in μB, are 0.79 on O, 0.54 on O and 0.38 on O."}}, {"method": "HSE06", "charge": 1, "stable_for_fermi_levels_eV": [0.52, 0.64], "net_spin_μB": 1, "structure": "One La lies on a 7-fold site of Hf, with 8 O at 2.20 to 3.13 Å. One La lies on a 7-fold site of Zr, with 8 O at 2.32 to 2.91 Å. Those two atoms are 3.58 Å apart. Of the host's other atoms, these have drawn together: O–O from 2.72 to 1.46 Å. Its largest moments, in μB, are 0.54 on O and 0.38 on O.", "energy_eV": {"HSE06": 7404.993}, "of_which_Kumagai_Oba_correction_eV": 0.086, "nearest_atoms": ["La 0.05 1.27 1.26", "La -0.05 -1.27 -1.26", "O -0.75 3.13 0.40", "O -1.34 0.08 2.60", "O 0.74 -3.28 -2.11", "O 0.81 2.31 3.20", "O 1.54 0.01 -0.04", "O -0.79 -2.20 0.78", "O -2.02 -2.28 -2.18", "O -1.61 0.09 -0.05", "O 1.51 -0.10 -2.72", "O -1.31 0.28 -2.66", "O 1.46 -0.23 2.58", "O 1.82 -2.75 0.40", "O 2.84 2.38 0.37", "O 1.41 -5.18 -2.58"], "next_state_found": {"method": "HSE06", "higher_by_eV": {"HSE06": 0.04}, "net_spin_μB": 1, "structure": "One La lies on a 7-fold site of Hf, with 8 O at 2.25 to 3.14 Å. One La lies on a 7-fold site of Zr, with 8 O at 2.23 to 2.89 Å. Those two atoms are 3.57 Å apart. Of the host's other atoms, these have drawn together: O–O from 2.72 to 1.46 Å. Its largest moments, in μB, are 0.53 on O and 0.39 on O."}}, {"method": "HSE06", "charge": 0, "stable_for_fermi_levels_eV": [0.64, 1.16], "net_spin_μB": 0, "structure": "One La lies on a 7-fold site of Hf, with 8 O at 2.20 to 3.14 Å. One La lies on a 7-fold site of Zr, with 8 O at 2.22 to 2.91 Å. Those two atoms are 3.55 Å apart. Of the host's other atoms, these have drawn together: O–O from 2.72 to 1.46 Å.", "energy_eV": {"HSE06": 7405.632}, "of_which_Kumagai_Oba_correction_eV": 0, "nearest_atoms": ["La 0.05 1.25 1.26", "La -0.05 -1.25 -1.26", "O -0.76 3.10 0.39", "O 0.78 -3.09 -2.20", "O -1.34 0.05 2.58", "O 0.80 2.27 3.21", "O 1.56 0.02 -0.04", "O -0.80 -2.21 0.79", "O -1.65 0.11 -0.04", "O -2.03 -2.28 -2.18", "O -1.32 0.27 -2.68", "O 1.53 -0.09 -2.73", "O 1.46 -0.26 2.57", "O 1.82 -2.77 0.38", "O -1.87 2.79 2.91", "O 2.85 2.36 0.36"], "next_state_found": {"method": "HSE06", "higher_by_eV": {"HSE06": 0.28}, "net_spin_μB": 0, "structure": "One La lies on a 7-fold site of Hf, with 8 O at 2.24 to 2.96 Å. One La lies on a 7-fold site of Zr, with 8 O at 2.31 to 2.79 Å. Those two atoms are 3.65 Å apart. Of the host's other atoms, these have drawn together: Zr–O from 3.23 to 2.37 Å and O–O from 2.53 to 1.45 Å."}}, {"method": "HSE06", "charge": -1, "stable_for_fermi_levels_eV": null, "net_spin_μB": 1, "structure": "One La lies on a 7-fold site of Hf, with 8 O at 2.21 to 3.02 Å. One La lies on a 7-fold site of Zr, with 8 O at 2.22 to 3.00 Å. Those two atoms are 3.57 Å apart. Its largest moments, in μB, are 0.55 on O and 0.41 on O.", "energy_eV": {"HSE06": 7407.086}, "of_which_Kumagai_Oba_correction_eV": 0.037}, {"method": "HSE06", "charge": -2, "stable_for_fermi_levels_eV": [1.16, 5.58], "net_spin_μB": 0, "structure": "One La lies on a 7-fold site of Hf, with 8 O at 2.24 to 2.76 Å. One La lies on a 7-fold site of Zr, with 8 O at 2.27 to 2.92 Å. Those two atoms are 3.77 Å apart.", "energy_eV": {"HSE06": 7407.95}, "of_which_Kumagai_Oba_correction_eV": 0.167, "nearest_atoms": ["La 1.39 0.01 -1.28", "La -1.39 -0.01 1.28", "O 0.42 1.71 -2.36", "O -0.32 1.64 0.14", "O 0.11 -1.38 0.00", "O 0.01 -1.25 2.62", "O 3.35 0.98 -2.17", "O -3.35 0.98 0.39", "O -2.13 0.94 3.32", "O 2.12 0.94 0.79", "O 2.63 -1.59 -2.65", "O -2.65 -1.58 -0.11", "O -2.79 -1.53 2.59", "O -0.23 -1.24 -2.65", "O 2.84 -1.53 0.04", "O 0.48 1.50 2.94"], "next_state_found": {"method": "HSE06", "higher_by_eV": {"HSE06": 0.03}, "net_spin_μB": 0, "structure": "One La lies on a 7-fold site of Hf, with 8 O at 2.22 to 2.98 Å. One La lies on a 7-fold site of Zr, with 8 O at 2.22 to 3.02 Å. Those two atoms are 3.58 Å apart."}}], "search": {"charges_tried": [-8, -7, -6, -5, -4, -3, -2, -1, 0, 1, 2], "r2SCAN_relaxations_in_the_small_cell": 618, "r2SCAN_relaxations_in_the_main_cell": 96, "HSE06_relaxations": 66}, "host_crystal": {"lattice": "relaxed in r²SCAN", "primitive_cell_Å": ["0.0000 5.0513 0.0000", "-0.0078 0.0000 5.0786", "5.2656 0.0000 -0.0080"], "atoms_Å": ["Hf 0.1747 1.1744 0.0010", "Zr 5.1052 3.8692 2.5347", "Zr 2.4724 1.1821 2.5387", "Hf 2.8075 3.8769 -0.0031", "O 0.6838 2.1651 1.8207", "O 4.5383 2.8609 4.3656", "O 1.9054 2.1904 4.3696", "O 3.3166 2.8862 1.8166", "O 1.2180 4.8622 3.8199", "O 4.0558 0.1906 1.2611", "O 1.4230 4.8608 1.2651", "O 3.8508 0.1891 3.8159"], "static_permittivity_in_r2SCAN_xx_yy_zz": [20.5, 25.8, 24.5], "supercells": {"small": {"atoms": 96, "nearest_image_Å": 10.5}, "main": {"atoms": 144, "nearest_image_Å": 12.5, "matrix": [[-2, 1, -1], [1, -2, -1], [-1, -2, 1]], "k_point": [0.188, 0.187, -0.25]}, "large": {"atoms": 312, "nearest_image_Å": 16}}}, "notes_on_the_results": {"notes_with_values_in_HSE06_unless_they_name_another_method": ["La_Hf–La_Zr(+2) has more bonds between the host's anions than at -2, so its further holes may be held by the rearranged host as much as by the defect.", "La_Hf–La_Zr(+1) has more bonds between the host's anions than at -2, so its further holes may be held by the rearranged host as much as by the defect.", "As the cell gives it, La_Hf–La_Zr would also take the charge -4 within 0.5 eV of the conduction band. That isn't counted, as those electrons may be the host's own, and so may those of any level as near to that band.", "La_Hf(+2) has another spin within 0.1 eV, so its spin is undecided.", "As the cell gives it, La_Hf would also take the charge -3 and -5 within 0.5 eV of the conduction band. That isn't counted, as those electrons may be the host's own, and so may those of any level as near to that band.", "La_Hf(+1) has a state in which atoms of the host have joined or left their sites to take the further holes, which isn't counted. It would lie under the less positive charges for a Fermi level below 0.93 eV. The state that is given lies 0.53 eV above it.", "La_Hf(+2) has a state in which atoms of the host have joined or left their sites to take the further holes, which isn't counted. It would lie under the less positive charges for a Fermi level below 0.77 eV. The state that is given lies 0.60 eV above it.", "La_Zr(+2) has another spin within 0.1 eV, so its spin is undecided.", "As the cell gives it, La_Zr would also take the charge -3 within 0.5 eV of the conduction band. That isn't counted, as those electrons may be the host's own, and so may those of any level as near to that band.", "La_Zr(+1) has a state in which atoms of the host have joined or left their sites to take the further holes, which isn't counted. It would lie under the less positive charges for a Fermi level below 0.92 eV. The state that is given lies 0.58 eV above it.", "La_Zr(+2) has a state in which atoms of the host have joined or left their sites to take the further holes, which isn't counted. It would lie under the less positive charges for a Fermi level below 0.76 eV. The state that is given lies 0.55 eV above it.", "In HSE06 the host traps a hole by itself, 0.34 eV from the band's edge, so a further one that a defect holds no more than 0.05 eV deeper isn't counted."]}, "run_times": ["search of many r²SCAN relaxations, four at a time, in the small cell, 13 runs (96 atoms): 1,727 to 3,834 s each on 16 vCPUs (AMD EPYC).", "r²SCAN relaxation, in the main cell, 97 runs: 64 to 769 s each on 8 vCPUs (AMD EPYC, Intel Xeon).", "HSE06 band edges, in the primitive cell (12 atoms): 27 s on 32 vCPUs (AMD EPYC).", "r²SCAN band edges, in the primitive cell, 2 runs (12 atoms): 9 to 48 s each on 32 vCPUs (AMD EPYC).", "HSE06 relaxation, in the main cell, 67 runs: 7 to 35 s each on one H100.", "r²SCAN relaxation, in the large cell: 78 s on 32 vCPUs (AMD EPYC).", "r²SCAN relaxation, in the large cell, 6 runs: 6 to 17 s each on one H100.", "PBE0 relaxation, in the main cell, 7 runs: 6 to 10 s each on one H100.", "PBE0 band edges, in the primitive cell (12 atoms): 24 s on 32 vCPUs (AMD EPYC)."]}